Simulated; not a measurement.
{"material": "amorphous In₇₈Sn₂₂ oxide", "nominal_atomic_percent": {"In": 29.89, "O": 61.69, "Sn": 8.43}, "how_its_cells_were_made": "The learned potential PET-MAD-S 1.6 cooled 6 melts of about 100 atoms (starting temperature 3500 to 4200 K) at 78 to 240 K/ps, with its pressure corrected to DFT's, to 45% of their starting temperature, and then to 300 K in a few ps. VASP, in r²SCAN+rVV10 without spin, then relaxed each glass's atoms and volume at 0 K. Springs kept the hot anions from pairing. So fast a quench leaves more disorder than a real glass has, and the composition may really crystallise or unmix.", "cell": "Number 3 of 6. One cell's values scatter about the glass's.", "atoms_in_the_cell": {"In": 30, "O": 61, "Sn": 8}, "structure": {"method": "A learned potential's quench, last relaxed in r²SCAN+rVV10 by our DFT code.", "cubic_cell_side_angstrom": 11.005, "positions_angstrom": {"In": [[1.74, 2.64, 9.44], [7.33, 4.76, 7.59], [7.7, 7.68, 5.46], [10.19, 6.88, 7.43], [8.72, 1.24, 9.92], [9.88, 4.59, 4.5], [2.46, 0.84, 6.77], [3.92, 2.76, 3.96], [9.82, 2.14, 6.82], [5.99, 0.8, 1.02], [10.02, 4.52, 9.57], [3.9, 7.28, 0.66], [4.61, 5.55, 5.67], [3.06, 10.31, 9.77], [7.89, 10.41, 7.26], [2.94, 8.47, 7.05], [5.22, 1.77, 8.44], [10.98, 9.81, 7.84], [3.83, 5.83, 9.0], [2.84, 8.76, 3.29], [1.94, 5.79, 3.38], [7.04, 6.0, 10.5], [6.58, 8.78, 1.87], [10.88, 8.81, 4.95], [0.16, 10.45, 1.45], [5.16, 10.6, 5.16], [9.02, 8.89, 10.55], [7.76, 3.5, 1.72], [6.12, 5.8, 3.12], [8.24, 0.45, 3.72]], "O": [[1.98, 10.15, 8.0], [5.51, 1.51, 4.57], [0.56, 10.78, 5.82], [6.12, 3.13, 7.09], [10.56, 2.42, 4.86], [2.63, 3.92, 2.63], [5.72, 7.69, 10.76], [4.51, 8.65, 2.1], [8.09, 1.04, 5.82], [8.01, 2.5, 3.52], [0.08, 3.02, 10.67], [1.61, 9.66, 0.08], [6.77, 9.5, 5.76], [4.79, 10.57, 10.86], [8.51, 5.24, 2.92], [9.53, 6.62, 5.37], [1.25, 7.66, 4.04], [2.77, 4.15, 8.48], [8.64, 5.97, 8.7], [4.96, 2.33, 2.09], [4.51, 0.54, 6.9], [5.77, 4.17, 4.35], [8.52, 3.87, 5.99], [7.28, 9.94, 0.3], [4.45, 9.12, 8.51], [6.53, 10.66, 2.87], [10.48, 8.2, 1.22], [10.63, 8.23, 9.28], [2.07, 7.17, 1.6], [0.88, 4.98, 5.07], [1.57, 10.38, 2.98], [7.89, 1.69, 0.77], [5.84, 5.26, 9.03], [3.58, 9.28, 5.2], [8.12, 7.3, 0.76], [3.69, 5.28, 0.05], [2.7, 7.49, 9.8], [6.84, 0.39, 8.87], [0.15, 5.06, 7.83], [6.48, 6.21, 6.26], [3.29, 6.41, 7.04], [0.01, 5.94, 10.87], [0.83, 8.07, 6.8], [10.01, 10.43, 3.51], [0.99, 2.42, 7.36], [9.34, 8.96, 6.49], [9.95, 10.78, 10.82], [8.92, 2.94, 8.64], [4.05, 6.3, 3.76], [0.29, 1.6, 2.21], [8.67, 4.7, 0.24], [0.05, 4.84, 2.4], [3.14, 1.27, 8.93], [9.66, 0.38, 8.09], [7.73, 8.82, 8.8], [3.38, 3.87, 5.73], [2.5, 1.42, 4.72], [6.09, 4.82, 1.27], [2.6, 2.62, 0.36], [5.49, 2.48, 10.4], [7.02, 7.58, 3.48]], "Sn": [[1.71, 4.34, 6.75], [0.66, 0.88, 4.11], [0.99, 7.71, 10.86], [9.68, 6.14, 1.43], [4.4, 3.56, 0.65], [6.93, 2.73, 5.27], [6.04, 9.46, 9.67], [1.05, 3.27, 1.47]]}}, "density": {"method": "The volume that VASP's r²SCAN+rVV10 gave after the learned potential's quench.", "known_error": "It was 4% from the measured density (root mean square) in 45 oxide glasses and dense films.", "g_per_cm3": 6.69}, "thermal_conductivity": {"method": "Calculated by the harmonic theory of Allen and Feldman, in r²SCAN+rVV10 without spin, by our plane-wave PAW DFT code. That relaxed the cell's atoms again at its volume, to 0.003 eV/Å, and found its force constants by perturbation theory, at 500 eV and Γ. They were interpolated to 4×4×4 wavevectors, with the long-ranged forces of the Born charges. A mode's diffusivity sums its couplings to the others by the heat flux, and we gave that sum's delta function a Gaussian's standard deviation of 1 meV, which is four spacings of the lower half of the modes. The modes have Bose–Einstein statistics, and the structure is frozen at every temperature. Anharmonicity, the long free paths of sound waves, any electrons' heat and a film's interfaces are left out.", "known_error": "It usually reads low, and it failed its check on films. For about 55 bulk oxide glasses at room temperature, it gave a median 0.8 of the measured value, and 0.65 to 1.1 for eight in ten. About a quarter of those were measured as diffusivities, which we multiplied by our own heat capacities. For 19 oxide and nitride films the median was 0.8 too, but that range was 0.5 to 1.6, and it predicted the changes between one laboratory's films no better than assuming none. In–Zn and In–Ga–Zn oxides read 0.45 to 0.75, and no oxide of Hf or Zr could be checked. Other temperatures are nearly unchecked, and the cold values can be much lower still, as Si₃N₄'s was at 100 K.", "at_300_k_w_per_m_k": 0.772, "along_x_y_and_z_at_300_k_w_per_m_k": [0.754, 0.756, 0.805], "by_temperature_w_per_m_k": {"100 K": 0.444, "150 K": 0.575, "200 K": 0.665, "250 K": 0.728, "300 K": 0.772, "400 K": 0.824, "500 K": 0.853, "600 K": 0.87}}, "dielectric_response": {"method": "Perturbation theory in r²SCAN+rVV10 by our DFT code, on a shifted 2×2×2 mesh, with the ions' part from the harmonic modes at Γ. One soft mode can dominate that part in a cell.", "known_error": "These weren't themselves checked against measurements. In 356 oxide cells both constants were a median 2% above those of a method in VASP, whose static constant erred by about 25% against measured oxides. That one was 1.6 to 1.8 times too high for five of nine films with much La or Zr, and only 0.4 to 0.6 of the four highest measured constants, those of Nb₂O₅, SrTa₂O₆, LaLuO₃ and a bismuth borate.", "electronic_dielectric_constant": 4.43, "static_dielectric_constant": 16.2, "mean_born_charges_e": {"In": 3.27, "O": -2.13, "Sn": 3.93}}, "notes_on_the_results": {"remarks": ["2 of the 6 melts showed Bragg peaks at first, and ended amorphous only when cooled again, faster."]}, "run_times": ["r²SCAN+rVV10 relaxation, perturbation theory with a field and Allen–Feldman sums in our DFT code (99 atoms): 616 s on 16 vCPUs (AMD EPYC)."]}